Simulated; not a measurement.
{"formula": "HfCuAl", "space_group": "Imm2", "property": "orbital make-up of the electronic states", "method": {"name": "r²SCAN, with Löwdin's projections of the states", "program": "our DFT code", "known_error": "In our tests on 61 crystals, our DFT code and VASP agreed within 0.05 eV on a centre and 1 point on a share nine times in ten, but another choice of orbitals often changes a share by 10 to 60% of itself, and typically moves a centre by 0.1 eV, or by 0.3 for an early metal's d and 0.7 for a metal's p."}, "notes": ["Our DFT code projects the states on free atoms' orbitals, made orthogonal by Löwdin's method, and our own script averages over energy, so counts and shares are approximate.", "A shell's centre is the mean energy of the middle 80% of its filled states, over all its element's atoms, and its marks are the means around their 10% and 90% points. Its count includes its share of the bonds, so a formally empty shell has one too.", "Energies are from the Fermi level, and states are counted down to −12 eV, or −17 for Hf 5d and Al 3p. A shell may have gaps between its marks, so its centre is a mean and needn't be a level. Weight in a distant band can pull a mark far out, and the centre too.", "Densities of states are of both spins, and are converged to about 5%, except beside narrow peaks and in dips. Those at the Fermi level are averaged over about 0.1 eV, so beside a steep edge they take in its tail.", "The rest of the states lies in shells that aren't named, such as most elements' outer s, or in no orbital, as between the atoms. Most metals' empty p shells aren't projected on, so their neighbours' counts and shares take in part of that weight.", "These states are calculated without spin–orbit coupling, which would split Hf 5d."], "values": {"filled_shells": {"Hf 5d": {"electrons_per_atom": 3.2, "centre_eV": -2.11, "lower_mark_eV": -5.3, "upper_mark_eV": -0.3}, "Cu 3d": {"electrons_per_atom": 9.6, "centre_eV": -3.47, "lower_mark_eV": -4.2, "upper_mark_eV": -2.4}, "Al 3p": {"electrons_per_atom": 2.6, "centre_eV": -2.74, "lower_mark_eV": -6.1, "upper_mark_eV": -0.6}}, "states_at_the_fermi_level_per_eV_per_atom": 0.49, "mean_states_per_eV_per_atom_in_ranges_from_the_fermi_level": {"−1.5 to 0 eV": 0.67, "−0.3 to 0 eV": 0.59, "0 to 0.3 eV": 0.48, "0 to 1.5 eV": 0.37}, "shares_at_the_fermi_level_percent": {"Hf 5d": 66, "Al 3p": 15, "Cu 3d": 9, "the rest": 10}, "states_at_the_fermi_level_per_eV_per_atom_of_its_element": {"Hf 5d": 0.97, "Cu 3d": 0.12, "Al 3p": 0.22}}, "structure": {"cell": {"a": 4.208, "b": 6.333, "c": 7.32}, "sites": [["Hf", "2a", 0, 0, 0], ["Hf", "2b", 0, 0.5, 0.0356], ["Cu", "4d", 0, 0.2175, 0.3503], ["Al", "4d", 0, 0.2663, 0.6829]], "relaxed_in": "r²SCAN", "starting_structure": "a calculated one from the Alexandria database"}, "ground_state": {"method": "r²SCAN", "program": "our DFT code", "energy_above_hull_meV_per_atom": 56, "magnetic_order": "none"}, "notes_on_the_results": {"notes": ["Within 1.5 eV of the Fermi level the density of states, per eV and atom and averaged over about 0.1 eV, is highest (0.76) at −0.50 eV. Within 1.5 eV of the Fermi level it is lowest (0.29) at +0.60 eV.", "The remaining notes are on the crystal's structure and ground state.", "The crystal lies 56 meV per atom above another structure of this formula, one from Alexandria in space group P-62m."]}, "run_times": {"this_property": ["Our DFT code, r²SCAN single point with density of states (6 atoms, 10×10×10 k-mesh, 18×18×18 k-mesh for the density of states): 64 s on 16 vCPUs (Intel Xeon)."]}}